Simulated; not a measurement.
{"material": "amorphous Ge₅₀Si₂₀S₃₀", "nominal_atomic_percent": {"Ge": 50.0, "S": 30.0, "Si": 20.0}, "how_its_cells_were_made": "A learned potential (a NEP) cooled 6 melts of about 100 atoms (starting temperature 1200 K) at 0.7 K/ps, under 0.3 GPa, and another, PET-MAD, annealed them. VASP, in r²SCAN+rVV10 without spin, then relaxed each glass's atoms and volume at 0 K. The melts were cooled under a load, which was chosen to bring six trial glasses near their measured densities. So fast a quench leaves more disorder than a real glass has, and the composition may really crystallise or unmix.", "cell": "Number 1 of 6. One cell's values scatter about the glass's.", "atoms_in_the_cell": {"Ge": 50, "S": 30, "Si": 20}, "structure": {"method": "A learned potential's quench, last relaxed in r²SCAN+rVV10 by our DFT code.", "cubic_cell_side_angstrom": 13.224, "positions_angstrom": {"Ge": [[8.27, 12.08, 2.21], [6.82, 9.44, 5.53], [4.43, 3.13, 3.99], [9.15, 6.27, 11.38], [7.47, 13.08, 0.08], [3.7, 1.07, 7.27], [2.35, 4.44, 4.17], [2.38, 10.32, 11.16], [2.95, 5.1, 9.92], [9.04, 2.31, 10.29], [11.19, 7.41, 8.22], [5.85, 2.17, 7.55], [6.81, 1.58, 9.65], [8.57, 7.8, 4.71], [4.08, 8.41, 11.04], [1.09, 8.01, 5.65], [1.33, 1.76, 7.68], [3.8, 12.38, 10.86], [6.01, 11.72, 11.87], [6.21, 9.27, 12.0], [7.92, 5.73, 7.87], [6.4, 2.01, 0.32], [9.72, 6.49, 6.39], [4.67, 8.03, 8.61], [0.45, 12.64, 8.42], [1.5, 10.35, 8.81], [4.39, 5.36, 0.89], [13.22, 3.91, 7.03], [0.79, 9.77, 13.1], [5.43, 2.52, 11.39], [12.87, 3.76, 10.41], [6.51, 4.15, 4.72], [9.97, 9.54, 3.69], [9.28, 4.66, 9.57], [5.95, 4.57, 7.07], [3.88, 5.82, 7.71], [4.58, 2.99, 1.56], [4.54, 12.21, 8.44], [1.79, 5.64, 6.25], [9.69, 0.45, 12.02], [0.24, 8.38, 7.85], [8.2, 8.41, 10.71], [8.33, 11.26, 4.6], [11.64, 5.0, 8.73], [6.8, 12.38, 9.62], [9.97, 9.5, 9.22], [8.65, 9.75, 1.61], [7.69, 5.89, 3.34], [3.68, 10.06, 7.61], [1.87, 2.82, 9.79]], "S": [[1.21, 6.7, 9.58], [11.74, 12.14, 7.3], [5.74, 12.98, 4.59], [6.03, 4.76, 11.09], [8.64, 12.8, 6.29], [12.7, 3.37, 1.74], [11.73, 3.15, 5.47], [10.11, 10.08, 13.18], [13.06, 11.86, 0.22], [1.64, 1.87, 12.75], [7.92, 9.61, 7.69], [8.24, 3.34, 0.31], [2.39, 8.09, 2.37], [9.3, 12.16, 10.16], [8.03, 2.46, 4.65], [0.47, 1.0, 4.15], [12.53, 13.18, 10.35], [12.04, 9.8, 2.87], [9.74, 4.46, 3.08], [1.53, 11.27, 4.83], [5.45, 9.92, 2.47], [10.22, 1.79, 8.38], [2.93, 12.87, 1.86], [12.55, 8.94, 11.31], [1.38, 6.38, 12.94], [10.43, 12.86, 2.14], [11.52, 3.65, 12.17], [12.37, 6.22, 4.0], [11.44, 6.69, 0.9], [4.79, 6.87, 4.22]], "Si": [[4.0, 0.94, 4.93], [7.09, 7.85, 8.67], [4.03, 8.78, 3.59], [11.69, 5.17, 2.3], [3.18, 1.53, 11.3], [2.26, 13.05, 3.89], [10.89, 13.12, 8.99], [11.42, 11.15, 1.3], [6.58, 6.33, 1.23], [3.24, 6.17, 2.8], [2.91, 9.69, 5.42], [6.6, 8.68, 1.05], [0.03, 6.97, 11.38], [7.53, 5.16, 12.66], [2.57, 1.74, 1.42], [3.37, 6.25, 12.05], [7.08, 0.95, 5.8], [11.33, 5.82, 12.14], [10.85, 4.98, 4.95], [1.09, 2.74, 3.02]]}}, "density": {"method": "The volume that VASP's r²SCAN+rVV10 gave after the learned potential's quench.", "known_error": "It was about 4% under the measured density in 32 chalcogenide glasses and films.", "g_per_cm3": 3.7}, "thermal_conductivity": {"method": "Calculated by the harmonic theory of Allen and Feldman, in r²SCAN+rVV10 without spin, by our plane-wave PAW DFT code. That relaxed the cell's atoms again at its volume, to 0.003 eV/Å, and found its force constants by perturbation theory, at 300 eV and Γ. They were interpolated to 4×4×4 wavevectors. The long-ranged forces of the Born charges are left out in this cell, where the filled and empty levels at that k-point, which may be a defect's, lie within 0.5 eV, and the levels there are smeared by 0.05 eV. A mode's diffusivity sums its couplings to the others by the heat flux, and we gave that sum's delta function a Gaussian's standard deviation of 0.67 meV, which is four spacings of the lower half of the modes. The modes have Bose–Einstein statistics, and the structure is frozen at every temperature. Anharmonicity, the long free paths of sound waves, any electrons' heat and a film's interfaces are left out.", "known_error": "It usually reads low, and it failed its check on changes. For about 35 chalcogenide glasses and films at room temperature, it gave a median of about 0.75 of the measured value, and 0.6 to 1.15 for eight in ten. Most bulk selenides read about 0.7, as did Ge₂Sb₂Te₅, the best-measured film, while one laboratory's films and two Te-rich glasses mostly read high. It followed the changes among bulk Ge–Ga–Se glasses, but among like tellurides it did worse than assuming none. Other temperatures are unchecked, and many such glasses soften or crystallise below 600 K.", "at_300_k_w_per_m_k": 0.301, "along_x_y_and_z_at_300_k_w_per_m_k": [0.306, 0.313, 0.284], "by_temperature_w_per_m_k": {"100 K": 0.242, "150 K": 0.274, "200 K": 0.289, "250 K": 0.296, "300 K": 0.301, "400 K": 0.306, "500 K": 0.308, "600 K": 0.309}}, "run_times": ["r²SCAN+rVV10 relaxation, perturbation theory and Allen–Feldman sums in our DFT code (100 atoms): 443 s on 16 vCPUs (AMD EPYC)."]}